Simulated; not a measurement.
{"series": "Monolayers of SnS's type, with Ge and X above, Sn and Se below", "what_changes": "the element X", "about": "These values are gathered from the members' own records, and the series may have further members that aren't given here. A pair of members is compared in the methods that have both. The methods disagree on it if two put it in opposite orders, each by more than any stated margin, and it's otherwise too close to tell if one is within that margin. Signs are counted likewise. A percentage is null where the mean size is within the margin. Agreement between methods doesn't show that they're right.", "quantities": [{"quantity": "the size of the polarisation along x, in pC/m"}, {"quantity": "the barrier to uniform reversal with the lattice held, in meV per cell", "methods_and_checks": ["Plane-wave PAW DFT in VASP, for free-standing layers with static nuclei, each in its method's own structure. Any values in HSE06 or the RPA are instead single points on the r²SCAN+rVV10 structures. Each layer's type of structure is assumed, and it may never have been made in that form. The layer has two puckered planes, in a rectangular cell of 4 atoms. Its polar shift is the metals' along x (armchair), against the chalcogens that they face across the layer. The barrier is the top of the path over the polar form, with that form's lattice held. A free lattice could instead turn its polar axis by way of the form with the shift along the diagonal, which lies far lower. Polarisations, energies and gaps weren't checked against measurements. r²SCAN+rVV10's polar displacements are 21% off those measured in bulk crystals."], "members": [{"member": "SnGeSSe (Ge and S above, Sn and Se below)", "r²SCAN+rVV10": 514.83, "r²SCAN": 633.67, "PBEsol": 145.08, "LDA": 128.58, "HSE06": 507.41}, {"member": "SnGeSeTe (Ge and Te above, Sn and Se below)", "note": "In PBEsol its energies are single points with 20×20 k-points, which is finer than in most cases. Its own record lists a doubt.", "r²SCAN+rVV10": 85.46, "r²SCAN": 142.23, "HSE06": 83.2}, {"member": "SnGeSe₂ (Ge and Se above, Sn and Se below)", "note": "In LDA its energies are single points with 20×20 k-points, which is finer than in most cases.", "r²SCAN+rVV10": 288.33, "r²SCAN": 404.32, "PBEsol": 33.97, "LDA": 29.14, "HSE06": 275.4}]}, {"quantity": "the energy with no polar shift over the polar form's, on that form's lattice, in meV per cell"}, {"quantity": "the polar shift along x, in Å"}, {"quantity": "the gap, in eV", "methods_and_checks": ["Plane-wave PAW DFT in VASP, for free-standing layers with static nuclei, each in its method's own structure. Any values in HSE06 or the RPA are instead single points on the r²SCAN+rVV10 structures. Each layer's type of structure is assumed, and it may never have been made in that form. The layer has two puckered planes, in a rectangular cell of 4 atoms. Its polar shift is the metals' along x (armchair), against the chalcogens that they face across the layer. The barrier is the top of the path over the polar form, with that form's lattice held. A free lattice could instead turn its polar axis by way of the form with the shift along the diagonal, which lies far lower. Polarisations, energies and gaps weren't checked against measurements. r²SCAN+rVV10's polar displacements are 21% off those measured in bulk crystals."], "members": [{"member": "SnGeSSe (Ge and S above, Sn and Se below)", "r²SCAN+rVV10": 1.364, "r²SCAN": 1.426, "PBEsol": 0.854, "PBEsol with spin–orbit coupling": 0.811, "LDA": 0.848, "HSE06": 1.663}, {"member": "SnGeSeTe (Ge and Te above, Sn and Se below)", "note": "In PBEsol its energies are single points with 20×20 k-points, which is finer than in most cases. Its own record lists a doubt.", "r²SCAN+rVV10": 0.989, "r²SCAN": 1.108, "PBEsol": 0.551, "PBEsol with spin–orbit coupling": 0.486, "HSE06": 1.205}, {"member": "SnGeSe₂ (Ge and Se above, Sn and Se below)", "note": "In LDA its energies are single points with 20×20 k-points, which is finer than in most cases.", "r²SCAN+rVV10": 1.341, "r²SCAN": 1.454, "PBEsol": 0.813, "PBEsol with spin–orbit coupling": 0.773, "LDA": 0.766, "HSE06": 1.586}], "agreement": {"margin": 0.02, "all methods": {"on_each_member's_sign": {"agree": 3, "disagree": 0}, "on_each_pair's_order": {"agree": 2, "disagree": 1}}, "r²SCAN against r²SCAN+rVV10": {"on_each_member's_sign": {"agree": 3, "disagree": 0}, "on_each_pair's_order": {"agree": 2, "disagree": 1}, "mean_difference": 0.098, "mean_absolute_difference_as_percent_of_the_mean_size": 8.0, "mean_absolute_difference_in_changes_between_members_as_percent_of_their_mean_size": 15.2}, "PBEsol against r²SCAN+rVV10": {"on_each_member's_sign": {"agree": 3, "disagree": 0}, "on_each_pair's_order": {"agree": 3, "disagree": 0}, "mean_difference": -0.492, "mean_absolute_difference_as_percent_of_the_mean_size": 40.0, "mean_absolute_difference_in_changes_between_members_as_percent_of_their_mean_size": 24.0}, "PBEsol with spin–orbit coupling against r²SCAN+rVV10": {"on_each_member's_sign": {"agree": 3, "disagree": 0}, "on_each_pair's_order": {"agree": 3, "disagree": 0}, "mean_difference": -0.541, "mean_absolute_difference_as_percent_of_the_mean_size": 44.0, "mean_absolute_difference_in_changes_between_members_as_percent_of_their_mean_size": 17.3}, "HSE06 against r²SCAN+rVV10": {"on_each_member's_sign": {"agree": 3, "disagree": 0}, "on_each_pair's_order": {"agree": 3, "disagree": 0}, "mean_difference": 0.253, "mean_absolute_difference_as_percent_of_the_mean_size": 20.6, "mean_absolute_difference_in_changes_between_members_as_percent_of_their_mean_size": 22.1}, "LDA against r²SCAN+rVV10": {"on_each_member's_sign": {"agree": 2, "disagree": 0}, "on_each_pair's_order": {"agree": 1, "disagree": 0}, "mean_difference": -0.546, "mean_absolute_difference_as_percent_of_the_mean_size": 40.3, "mean_absolute_difference_in_changes_between_members_as_percent_of_their_mean_size": 256.5}}}]}